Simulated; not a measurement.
{"formula": "TaSbO4", "space_group": "Pna2_1", "property": "electric field gradients and quadrupole couplings", "method": {"name": "r²SCAN", "program": "dft", "known_error": "In our tests on 74 crystals, 83 quadrupole couplings of various elements lay typically 10% from the measured ones, and within 25% four times in five, though small ones can be far off."}, "notes": ["The gradients are for atoms at rest. Vzz is the tensor's principal value of largest size. A coupling is the size of eQVzz/h, for the isotope's tabulated quadrupole moment Q (Stone, IAEA, INDC(NDS)-0833, 2021). A site's number counts its element's sites in the structure's order.", "Spin–orbit coupling is left out, which can move the gradients at and beside Ta and Sb. In our tests it moved some heavy elements' by next to nothing, and Bi's in Bi₂Se₃ by over half.", "The remaining notes are on the crystal's structure and ground state.", "In a wide-gap oxide of Ti, V, Nb, Ta, Mo or W, the gap in r²SCAN is typically 0 to 15% below the measured edge of absorption, by our tests."], "structure": {"cell": {"a": 5.545, "b": 4.931, "c": 11.899}, "sites": [["Ta", "4a", 0.121, 0.0092, 0], ["Sb", "4a", 0.0324, 0.4514, 0.252], ["O", "4a", 0.0794, 0.7084, 0.4395], ["O", "4a", 0.1331, 0.2232, 0.5404], ["O", "4a", 0.1511, 0.8357, 0.8378], ["O", "4a", 0.174, 0.1658, 0.1486]], "relaxed_in": "r²SCAN", "starting_structure": "a guess, made by putting other elements into another crystal's structure, and relaxing or resizing it with learned potentials"}, "values": {"sites": {"Ta": {"Vzz_1e21_V_per_m2": 24.0, "asymmetry": 0.17, "isotope": "181Ta", "quadrupole_coupling_size_MHz": 1842, "highest_NQR_line_MHz": 394}, "Sb": {"Vzz_1e21_V_per_m2": -34.1, "asymmetry": 0.27, "Vzz_axis": "at 45° to its shortest bond (to O)", "isotope": "121Sb", "quadrupole_coupling_size_MHz": 448, "highest_NQR_line_MHz": 133}, "O1": {"Vzz_1e21_V_per_m2": -2.3, "asymmetry": 0.12, "isotope": "17O", "quadrupole_coupling_size_MHz": 1.43, "highest_NQR_line_MHz": 0.427}, "O2": {"Vzz_1e21_V_per_m2": -1.7, "asymmetry": 0.48, "isotope": "17O", "quadrupole_coupling_size_MHz": 1.05, "highest_NQR_line_MHz": 0.303}, "O3": {"Vzz_1e21_V_per_m2": -7.93, "asymmetry": 0.79, "isotope": "17O", "quadrupole_coupling_size_MHz": 4.91, "highest_NQR_line_MHz": 1.34}, "O4": {"Vzz_1e21_V_per_m2": 6.02, "asymmetry": 0.75, "isotope": "17O", "quadrupole_coupling_size_MHz": 3.73, "highest_NQR_line_MHz": 1.03}}}, "ground_state": {"method": "r²SCAN", "program": "dft", "energy_above_hull_meV_per_atom": 0, "magnetic_order": "none"}, "notes_on_the_results": {"notes": ["By Löwdin's projections, Sb's p orbital along the axis of Vzz holds 0.79 electrons, and the two across it 0.50 each on average. These counts move charge from anions to cations, so they compare only between sites with like neighbours, and to about 0.03 electron. In our tests such counts followed large changes of a gradient, but not always those of about 10%."]}, "run_times": {"this_property": ["r²SCAN single point with electric field gradients (24 atoms, 120 k-points): 49 s on 4 vCPUs (AMD EPYC).", "r²SCAN single point (24 atoms, 120 k-points): 73 s on 4 vCPUs (AMD EPYC).", "Together these used 8.1 vCPU-minutes."]}}